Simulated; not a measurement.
{"formula": "SrAgSbTe3", "space_group": "P2_1/m", "property": "band gap under pressure", "method": {"name": "r²SCAN+rVV10, from cells of slightly less and more volume with the shape and atoms relaxed, at 0 K", "program": "dft", "known_error": "In our tests of r²SCAN on nine mostly stiff crystals without moments, the gap's dE/d ln V was on average 1.0 eV from the measured one and its dE/dP 7 meV per GPa, though a soft crystal's error per GPa can be many times that."}, "notes": ["The slopes leave out spin–orbit coupling, which can change them.", "The remaining notes are on the crystal's structure and ground state.", "r²SCAN+rVV10 puts Cu's and Ag's filled d levels too high, so such a compound's gap is typically 0.6 to 1.1 eV too narrow, and can close.", "With spin–orbit coupling a gap in r²SCAN+rVV10 is usually too narrow, so it needn't be nearer the real one than the gap without."], "structure": {"cell": {"a": 8.946, "b": 4.425, "c": 9.771, "beta": 102.9}, "sites": [["Ag", "2e", 0.0739, 0.25, 0.0805], ["Sr", "2e", 0.1842, 0.25, 0.7567], ["Sb", "2e", 0.6702, 0.25, 0.6494], ["Te", "2e", 0.1037, 0.25, 0.383], ["Te", "2e", 0.5672, 0.25, 0.337], ["Te", "2e", 0.7433, 0.25, 0.9798]], "relaxed_in": "r²SCAN+rVV10", "starting_structure": "a calculated one from the Alexandria database"}, "values": {"gap_slope_with_pressure_meV_per_GPa": 56.9, "gap_slope_with_log_volume_eV": -2.01, "least_direct_gap_slope_with_log_volume_eV": -2.74, "hydrostatic_bulk_modulus_GPa": 35.4}, "ground_state": {"method": "r²SCAN+rVV10", "program": "dft", "energy_above_hull_meV_per_atom": 42, "band_gap_eV": 0.79, "band_gap_with_spin_orbit_eV": 0.62, "magnetic_order": "none"}, "notes_on_the_results": {"notes": ["With 2% less and more volume (steps of 0.02 in ln V), and the shape and atoms relaxed, the pressure changes by +0.74 and −0.67 GPa, which is a bulk modulus of 35.4 GPa. Each 1% of volume changes a by 0.61%, b by 0.20% and c by 0.19%, and the angles too.", "The r²SCAN+rVV10 gap changes by +39 meV when squeezed and by −42 meV when stretched, so dE/d ln V is −2.01 eV and dE/dP is 56.9 meV per GPa.", "The least direct gap changes by +55 meV when squeezed and by −55 meV when stretched, so its dE/d ln V is −2.74 eV and its dE/dP is 77.3 meV per GPa."]}, "run_times": {"this_property": ["r²SCAN+rVV10 relaxation in a fixed cell, 9 runs (12 atoms, 100 k-points): from 15 s (4 steps) to 54 s (6 steps) on 16 vCPUs (AMD EPYC), summing to 4.4 min.", "r²SCAN+rVV10 single point with band energies, 3 runs (12 atoms, 72 k-points, bands at 36 k-points): 9 to 14 s each on 16 vCPUs (AMD EPYC), summing to 34 s.", "Together these used 79 vCPU-minutes."]}}